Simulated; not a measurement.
{"formula": "AgMg2InSe4", "space_group": "Cm", "property": "orbital make-up of the electronic states", "method": {"name": "r²SCAN+rVV10, with Löwdin's projections of the states", "program": "our DFT code", "known_error": "In our tests on 61 crystals, our DFT code and VASP agreed within 0.05 eV on a centre and 1 point on a share nine times in ten, but another choice of orbitals often changes a share by 10 to 60% of itself, and typically moves a centre by 0.1 eV, or by 0.3 for an early metal's d and 0.7 for a metal's p."}, "notes": ["Our DFT code projects the states on free atoms' orbitals, made orthogonal by Löwdin's method, and our own script averages over energy, so counts and shares are approximate.", "A shell's centre is the mean energy of the middle 80% of its filled states, over all its element's atoms, and its marks are the means around their 10% and 90% points. Its count includes its share of the bonds, so a formally empty shell has one too.", "Energies are from the valence-band top, and states are counted down to −12 eV, or −17 for In 5s, In 5p and Se 4p. A shell may have gaps between its marks, so its centre is a mean and needn't be a level. Weight in a distant band can pull a mark far out, and the centre too.", "The shares of the highest filled and the lowest empty state are means over any states that are degenerate with them. Those within 0.3 eV can differ, since a flatter band nearby can outweigh that state.", "The rest of the states lies in shells that aren't named, such as most elements' outer s, or in no orbital, as between the atoms. At the lowest empty state it is so large that the named shells are a poor description. Most metals' empty p shells aren't projected on, so their neighbours' counts and shares take in part of that weight.", "These states are calculated without spin–orbit coupling, which would split In 5p and Se 4p.", "The remaining notes are on the crystal's structure and ground state.", "r²SCAN+rVV10 puts Cu's and Ag's filled d levels too high, so such a compound's gap is typically 0.6 to 1.1 eV too narrow, and can close."], "structure": {"cell": {"a": 15.444, "b": 4.238, "c": 7.34, "beta": 117.11}, "sites": [["Ag", "2a", 0, 0, 0], ["Mg", "2a", 0.2277, 0, 0.5757], ["Mg", "2a", 0.7388, 0, 0.0929], ["In", "2a", 0.4761, 0, 0.52], ["Se", "2a", 0.1876, 0, 0.2022], ["Se", "2a", 0.413, 0, 0.7843], ["Se", "2a", 0.6687, 0, 0.6945], ["Se", "2a", 0.9296, 0, 0.2799]], "relaxed_in": "r²SCAN+rVV10", "starting_structure": "a calculated one, made by putting other elements into a structure from the Materials Project or the Crystallography Open Database and relaxing it with the learned potential PET-OMat"}, "values": {"filled_shells": {"Ag 4d": {"electrons_per_atom": 9.8, "centre_eV": -3.13, "lower_mark_eV": -4.2, "upper_mark_eV": -1.2}, "In 5s": {"electrons_per_atom": 1.0, "centre_eV": -6.58, "lower_mark_eV": -13.3, "upper_mark_eV": -4.4}, "In 5p": {"electrons_per_atom": 1.6, "centre_eV": null, "lower_mark_eV": null, "upper_mark_eV": -2.0}, "Se 4p": {"electrons_per_atom": 5.0, "centre_eV": -2.81, "lower_mark_eV": -4.6, "upper_mark_eV": -1.0}}, "shares_within_0.3_eV_of_the_valence_band_top_percent": {"Se 4p": 70, "Ag 4d": 26, "In 5p": 1, "the rest": 3}, "shares_within_0.3_eV_of_the_conduction_band_bottom_percent": {"In 5s": 35, "Se 4p": 27, "In 5p": 4, "Ag 4d": 1, "the rest": 33}, "shares_of_the_highest_filled_state_percent": {"Se 4p": 73, "Ag 4d": 25, "the rest": 2}, "shares_of_the_lowest_empty_state_percent": {"In 5s": 36, "Se 4p": 20, "In 5p": 4, "Ag 4d": 1, "the rest": 40}}, "ground_state": {"method": "r²SCAN+rVV10", "program": "our DFT code", "energy_above_hull_meV_per_atom": 36, "magnetic_order": "none"}, "notes_on_the_results": {"notes": ["Part of In 5p lies far down, among the s bands, which pull its lower mark down to −13.0 eV, and can pull its centre too, which comes out at −5.80 eV, so neither is given as a value."]}, "run_times": {"this_property": ["Our DFT code, r²SCAN+rVV10 single point with density of states (8 atoms, 245 k-points, 1,764-point k-mesh for the density of states): 62 s on 16 vCPUs (AMD EPYC)."]}}